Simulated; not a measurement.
{"formula": "Ac2CuSbS5", "space_group": "Cmc2_1", "property": "relaxed structure and formation energy", "method": {"name": "r²SCAN", "program": "dft", "known_error": "On compounds other than oxides and halides in our tests, it missed measured formation enthalpies by 0.06 eV per atom and volumes by 1.6% on average."}, "notes": ["The values with spin–orbit coupling rest on a further run, with no atom moved. All the others leave it out.", "The hull is built from a list of measured and predicted phases of these elements, in the same method. Most of those were relaxed by a learned potential and then loosely by DFT, which in a few left the potential's cell as it was.", "In our tests the cohesive energies of 22 transition metals missed by 0.4 eV per atom on average, and a compound carries its elements' errors in proportion.", "A label such as Ac1 counts that element's sites, in the structure's order.", "The formation energy is relative to fcc Cu, fcc Ac, rhombohedral Sb and orthorhombic S₈.", "Our list of phases has no other structure of this formula, so none was compared.", "Actinium has no stable isotope, so this crystal is radioactive.", "r²SCAN puts Cu's and Ag's filled d levels too high, so such a compound's gap is typically 0.6 to 1.1 eV too narrow, and can close."], "values": {"formation_energy_eV_per_atom": -1.531, "energy_above_hull_meV_per_atom": 22, "cohesive_energy_eV_per_atom": 4.67, "band_gap_eV": 0.95, "gap_is_direct": false, "least_direct_gap_eV": 0.98, "density_g_per_cm3": 6.21, "volume_Å3_per_atom": 23.75, "magnetic_order": "none", "formation_energy_with_spin_orbit_eV_per_atom": -1.524, "band_gap_with_spin_orbit_eV": 0.87, "least_direct_gap_with_spin_orbit_eV": 0.9, "dimensions_of_bonding": 3, "is_polar": true, "nearest_neighbours_Å": {"Cu–S": 2.33, "Sb–S": 2.51, "Ac–S": 2.98}, "neighbours": {"Cu": "4 S (2 at 2.33, 1 at 2.34 and 1 at 2.39 Å) [CuS₄ tetrahedron, angles 98 to 122°]", "Ac1 and Ac2": "8 S at 2.98 to 3.46 Å [more S from 4.07 Å]", "Sb": "6 S at 2.51 to 3.06 Å [SbS₆ octahedron, uneven bonds, angles 83 to 102°]", "S1": "1 Cu at 2.34 Å and 4 Ac (2 at 2.98 and 2 at 3.04 Å)", "S2": "1 Cu at 2.39 Å, 1 Sb at 3.06 Å and 4 Ac (2 at 3.07 and 2 at 3.12 Å)", "S3 and S4": "2 Sb at 2.76 to 2.84 Å and 3 Ac at 3.11 to 3.14 Å", "S5": "2 Cu at 2.33 Å, 1 Sb at 2.51 Å and 2 Ac at 3.23 and 3.46 Å"}, "shortest_distances_of_other_pairs_Å": {"Cu–Ac": 3.58, "Cu–Sb": 3.83, "Ac–Sb": 3.84}, "lowest_mixture_of_other_formulas": [{"formula": "Ac2S3", "space_group": "Pnma", "share_of_atoms": 0.556, "formation_energy_eV_per_atom": -2.536, "structure_is_by_analogy": true}, {"formula": "Cu9Sb4S12", "space_group": "R3", "share_of_atoms": 0.309, "formation_energy_eV_per_atom": -0.347, "structure_is_by_analogy": true}, {"formula": "Sb2S3", "space_group": "Pnma", "share_of_atoms": 0.123, "formation_energy_eV_per_atom": -0.304, "structure_is_from": "the Materials Project"}, {"formula": "Sb", "share_of_atoms": 0.012}], "energy_above_that_mixture_meV_per_atom": 22}, "structure": {"cell": {"a": 4.078, "b": 17.301, "c": 12.115}, "sites": [["Cu", "4a", 0, 0.0001, 0], ["Ac", "4a", 0, 0.3774, 0.1679], ["Ac", "4a", 0, 0.3862, 0.7881], ["Sb", "4a", 0, 0.3135, 0.4712], ["S", "4a", 0, 0.0019, 0.1927], ["S", "4a", 0, 0.137, 0.4741], ["S", "4a", 0, 0.1975, 0.1331], ["S", "4a", 0, 0.2065, 0.8199], ["S", "4a", 0, 0.4558, 0.4307]], "relaxed_in": "r²SCAN", "before_relaxation": {"source": "a calculated one from the Alexandria database", "space_group": "Cmc2_1", "cell": {"a": 4.079, "b": 17.281, "c": 12.124}, "sites": [["Cu", "4a", 0, 0, 0], ["Ac", "4a", 0, 0.3781, 0.1718], ["Ac", "4a", 0, 0.3865, 0.792], ["Sb", "4a", 0, 0.3122, 0.4749], ["S", "4a", 0, 0.0027, 0.1929], ["S", "4a", 0, 0.1398, 0.4781], ["S", "4a", 0, 0.1985, 0.138], ["S", "4a", 0, 0.2071, 0.823], ["S", "4a", 0, 0.4572, 0.4272]]}}, "notes_on_the_results": {"notes": ["DFT reaches this structure both by itself and after a learned potential has taken the relaxation's first steps. No distortion of lower symmetry was looked for, except any that an order of spins or orbitals brings, so the crystal may be unstable against one.", "Through its 4 S, Cu shares edges with 4 Ac, and corners with 2 Cu (Cu–S–Cu 122°), 4 Ac and 3 Sb. Through its 8 S, Ac1 shares faces with 3 Ac and 1 Sb, edges with 2 Cu, 3 Ac and 2 Sb, and corners with 2 Cu, 4 Ac and 2 Sb. Through its 8 S, Ac2 shares faces with 3 Ac, edges with 2 Cu, 3 Ac and 3 Sb, and corners with 2 Cu, 4 Ac and 3 Sb. Through its 6 S, Sb shares a face with 1 Ac, edges with 5 Ac and 2 Sb, and corners with 3 Cu and 5 Ac.", "No moments survive from a start with parallel spins.", "The band gap is indirect, from a point near k = (0.05, 1, 0) to a point near k = (0, 0.56, 0). At their nearest, the two edges' k-points lie 0.17 Å⁻¹ apart. The least direct gap lies at a point near k = (0, 0.53, 0). Here k is in the reciprocal axes of the conventional cell."]}, "run_times": {"relaxation_and_ground_state": ["The learned potential PET-MAD, first guess at the structure, which DFT may not use (18 atoms): 17 s on 4 vCPUs (AMD EPYC).", "r²SCAN single point, 4 runs (18 atoms): from 30 s (24 k-points) to 1.8 min (24 k-points, spin-polarised) on 4 vCPUs (Intel Xeon), summing to 5.4 min.", "r²SCAN single point (18 atoms, 160 k-points): 42 s on 16 vCPUs (Intel Xeon).", "r²SCAN relaxation (18 atoms, 81 k-points, 8 steps): 3.4 min on 16 vCPUs (Intel Xeon).", "r²SCAN relaxation (18 atoms, 24 k-points, 6 steps): 2.6 min on 4 vCPUs (Intel Xeon).", "r²SCAN single point with band energies, 2 runs (18 atoms, 81 k-points): 58 s (bands at 41 k-points) and 72 s (bands at 107 k-points) on 16 vCPUs (Intel Xeon).", "r²SCAN single point with band energies (18 atoms, 81 k-points, bands at 10 k-points): 80 s on 4 vCPUs (Intel Xeon).", "r²SCAN+SOC single point with band energies (18 atoms, 24 k-points, bands at 14 k-points): 2.9 min on 16 vCPUs (Intel Xeon).", "Together these used 3.1 vCPU-hours."]}}